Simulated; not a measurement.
{"formula": "Ag2Au4Ga", "space_group": "C2/m", "property": "relaxed structure and formation energy", "method": {"name": "r²SCAN", "program": "dft", "known_error": "On alloys and other crystals with few anions or none in our tests, it missed measured formation enthalpies by 0.05 eV per atom and volumes by 1.5% on average. Its competing phases and elements may have used any of our builds. Put on one zero, their energies agreed within 0.13 meV per atom in nine of ten, but about one magnetic run in fifty ended in another state."}, "notes": ["A learned potential took the relaxation's first steps, and DFT finished it. No distortion of lower symmetry was looked for, except any that an order of spins or orbitals brings, so the crystal may be unstable against one.", "The values with spin–orbit coupling rest on a further run, with no atom moved. All the others leave it out.", "The hull is built from a list of measured and predicted phases of these elements, in the same method. Most of those were relaxed by a learned potential and then loosely by DFT, which in a few left the potential's cell as it was.", "In our tests the cohesive energies of 22 transition metals missed by 0.4 eV per atom on average, and a compound carries its elements' errors in proportion.", "The states at the Fermi level are averaged over about 0.1 eV.", "A label such as Au1 counts that element's sites, in the structure's order.", "The formation energy is relative to fcc Ag, fcc Au and α-Ga.", "Our list of phases has no other structure of this formula, so none was compared."], "values": {"formation_energy_eV_per_atom": -0.042, "energy_above_hull_meV_per_atom": 72, "cohesive_energy_eV_per_atom": 3.22, "band_gap_eV": 0.0, "states_at_fermi_level_per_eV_per_atom": 0.27, "unenhanced_sommerfeld_coefficient_mJ_per_K2_per_mol_of_atoms": 0.64, "density_g_per_cm3": 14.23, "volume_Å3_per_atom": 17.89, "magnetic_order": "none", "formation_energy_with_spin_orbit_eV_per_atom": -0.043, "band_gap_with_spin_orbit_eV": 0.0, "states_at_fermi_level_with_spin_orbit_per_eV_per_atom": 0.27, "dimensions_of_bonding": 3, "is_polar": false, "nearest_neighbours_Å": {"Au–Ga": 2.62, "Ag–Au": 2.82}, "neighbours": {"Ag": "6 Au (1 at 2.82, 3 at 2.86 and 2 at 2.88 Å), 4 Ag (2 at 2.90 and 2 at 3.15 Å) and 1 Ga at 3.05 Å", "Au1": "1 Ga at 2.62 Å, 3 Ag (1 at 2.82 and 2 at 2.86 Å) and 7 Au (4 at 2.90, 1 at 3.01 and 2 at 3.06 Å)", "Au2": "2 Ga at 2.64 Å, 3 Ag (1 at 2.86 and 2 at 2.88 Å) and 6 Au (4 at 2.90 and 2 at 3.06 Å)", "Ga": "6 Au (2 at 2.62 and 4 at 2.64 Å), 2 Ga at 2.90 Å and 2 Ag at 3.05 Å"}, "lowest_mixture_of_other_formulas": [{"formula": "Ag2Au3", "space_group": "P4/m", "share_of_atoms": 0.357, "formation_energy_eV_per_atom": -0.071, "structure_is_from": "OQMD"}, {"formula": "Au3Ga2", "space_group": "Pnma", "share_of_atoms": 0.357, "formation_energy_eV_per_atom": -0.187, "structure_is_from": "Alexandria"}, {"formula": "AgAu", "space_group": "P4/mmm", "share_of_atoms": 0.286, "formation_energy_eV_per_atom": -0.079, "structure_is_by_analogy": true}], "energy_above_that_mixture_meV_per_atom": 72}, "structure": {"cell": {"a": 14.677, "b": 2.9, "c": 6.52, "beta": 115.54}, "sites": [["Ag", "4i", 0.2299, 0, 0.1908], ["Au", "4i", 0.0899, 0, 0.7287], ["Au", "4i", 0.3923, 0, 0.6381], ["Ga", "2a", 0, 0, 0]], "relaxed_in": "r²SCAN", "before_relaxation": {"source": "a calculated one from the Alexandria database", "space_group": "C2/m", "cell": {"a": 14.557, "b": 2.941, "c": 6.709, "beta": 116.07}, "sites": [["Ag", "4i", 0.2279, 0, 0.1811], ["Au", "4i", 0.087, 0, 0.7226], ["Au", "4i", 0.3892, 0, 0.6341], ["Ga", "2a", 0, 0, 0]]}}, "notes_on_the_results": {"notes": ["No lower state came from starting with parallel spins."]}, "run_times": {"relaxation_and_ground_state": ["The learned potential PET-MAD, first guess at the structure, which DFT may not use (7 atoms): 14 s on 4 vCPUs (Intel Xeon).", "r²SCAN single point, 4 runs (7 atoms): from 9 s (288 k-points, light settings) to 20 s (288 k-points, spin-polarised, light settings) on 4 vCPUs (Intel Xeon), summing to 55 s.", "r²SCAN single point (7 atoms, 784 k-points): 9 s on 16 vCPUs (AMD EPYC).", "r²SCAN relaxation, 2 runs (7 atoms): 9 s (320 k-points, 6 steps) and 24 s (784 k-points, 5 steps) on 16 vCPUs.", "r²SCAN single point with band energies (7 atoms, 405 k-points, bands at 483 k-points): 17 s on 16 vCPUs (Intel Xeon).", "r²SCAN single point with density of states (7 atoms, 200 k-points, 1,600-point k-mesh for the density of states): 13 s on 16 vCPUs (Intel Xeon).", "r²SCAN+SOC single point with density of states (7 atoms, 200 k-points, 1,600-point k-mesh for the density of states): 44 s on 16 vCPUs (Intel Xeon).", "Together these used 36 vCPU-minutes."]}}